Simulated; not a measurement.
{"formula": "K2CdSn", "space_group": "Cmcm", "property": "effective masses", "method": {"name": "r²SCAN without spin–orbit coupling or phonons, as the bare bands' conductivity masses, averaged over each edge's carriers at 300 K", "program": "The DFT code and BoltzTraP2 26.3.1"}, "notes": ["A carrier's mass is the harmonic mean over directions.", "The distance to the next band is the least at one k-point, among the states within 0.1 eV of the edge.", "Coordinates of k are in the reciprocal axes of the conventional cell."], "caution": "Some of these results are doubtful; see the notes after them.", "values": {"electron_mass_mₑ": 0.54, "electron_masses_by_direction_mₑ": {"along c": 0.27, "along a": 0.71, "along b": 2.0}, "electron_density_of_states_mass_mₑ": 0.83, "effective_density_of_conduction_states_at_300_K_per_cm3": 1.9e+19, "conduction_bottom_at": "Γ", "distance_to_the_next_conduction_band_eV": 0.57, "hole_mass_mₑ": 0.77, "hole_masses_by_direction_mₑ": {"along a": 0.46, "along c": 0.8, "along b": 2.2}, "hole_density_of_states_mass_mₑ": 0.86, "effective_density_of_valence_states_at_300_K_per_cm3": 2e+19, "valence_top_at": "zone-boundary point k = (1, 0, 0)", "distance_to_the_next_valence_band_eV": 0.51}, "structure": {"cell": {"a": 10.929, "b": 8.58, "c": 6.457}, "sites": [["K", "8g", 0.172, 0.3567, 0.25], ["Cd", "4a", 0, 0, 0], ["Sn", "4c", 0, 0.7364, 0.25]], "relaxed_in": "r²SCAN", "starting_structure": "a calculated one from the Alexandria database"}, "ground_state": {"method": "r²SCAN", "program": "dft", "energy_above_hull_meV_per_atom": 0, "magnetic_order": "none"}, "notes_on_the_results": {"notes": ["The gap of these bands, 0.17 eV, is well under HSE06's with spin–orbit coupling, 0.30, so a light band's mass is probably too light.", "The remaining notes are on the crystal's structure and ground state.", "Learned potentials relaxed some other structures of this formula and put them higher, and DFT didn't calculate them, so one may still be lower.", "In r²SCAN, a gap as narrow as this crystal's is often half the real one, or less."], "on_the_method": {"known_error": "These bands' gap is far from HSE06's, which our tests don't cover, and a light band's mass can then be off by a factor of two or more."}}, "run_times": {"this_property": ["r²SCAN single point with band energies, 2 runs (8 atoms, 105 k-points): 14 s (bands at 39 k-points) and 18 s (bands at 1 k-point) on 4 vCPUs (Intel Xeon).", "r²SCAN single point with band energies, 5 runs (8 atoms, 105 k-points): from 13 s (bands at 255 k-points) to 25 s (bands at 254 k-points) on 16 vCPUs (Intel Xeon), summing to 90 s.", "BoltzTraP2, band interpolation and Boltzmann transport (8 atoms, 3 bands, 729 irreducible k-points): 19 s on 4 vCPUs (AMD EPYC).", "Together these used 27 vCPU-minutes."]}}